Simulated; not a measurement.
{"formula": "InCr2S4", "space_group": "Fd-3m", "property": "Bader charges", "method": {"name": "r²SCAN, with Bader's analysis of the density", "program": "our DFT code", "known_error": "In our tests on over 100 crystals, our DFT code's and VASP's mean charges of an element differed by 0.01 e in the median, and by about 0.3 e at most, in perchlorates, where our DFT code's match a calculation with all the electrons."}, "notes": ["A Bader charge is not an oxidation state: in a salt it's usually smaller, and in an alloy it also counts how the atoms share the space.", "Our own script averages the atoms' charges, and gives any maximum of the density on a bond between two like atoms of a non-metal or metalloid to those atoms.", "Electrons between the atoms, as in an electride, count as an atom's unless the density has a maximum there.", "The remaining notes are on the crystal's structure and ground state.", "Without a U, r²SCAN can turn an insulating sulfide or selenide with moments into a metal, as r²SCAN did GaV₄S₈ in our tests, though most such metals had no gap in HSE06 either.", "r²SCAN can give a metal moments that are too large, or that the real one lacks, and can choose the wrong order."], "structure": {"origin_choice": 2, "cell": {"a": 10.384}, "sites": [["In", "8a", 0.125, 0.125, 0.125], ["Cr", "16d", 0.5, 0.5, 0.5], ["S", "32e", 0.2642, 0.2642, 0.2642]], "relaxed_in": "r²SCAN", "starting_structure": "a calculated one from the Alexandria database"}, "values": {"mean_charges_e": {"In": 1.25, "Cr": 1.36, "S": -0.99}, "mean_basin_volumes_Å3": {"In": 20.2, "Cr": 10.3, "S": 24.8}}, "ground_state": {"method": "r²SCAN", "program": "our DFT code", "energy_above_hull_meV_per_atom": 22, "magnetic_order": "ferromagnetic"}, "run_times": {"this_property": ["Our DFT code, r²SCAN single point with Bader charges (14 atoms, 7×7×7 k-mesh, spin-polarised): 51 s on 4 vCPUs (AMD EPYC)."]}}